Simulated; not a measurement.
{"formula": "Mo3Te4", "space_group": "R-3", "property": "electron–phonon coupling and superconductivity", "method": {"name": "An attempt at harmonic phonons and their coupling to the electrons by linear response in r²SCAN, without spin–orbit coupling, and then at the isotropic Eliashberg equations, with an assumed μ* of 0.13, the conventional value (arXiv:cond-mat/9604124), which we take at the phonons' root mean square energy", "program": "dft"}, "notes": ["The DFT code relaxed the crystal again in r²SCAN, where its volume is the same. Linear response gave its harmonic phonons and their coupling to the electrons, on a mesh that stands for a supercell 12 Å wide. The electrons' smearing of 0.4 eV, with which the phonons were calculated, can hide a weak charge-density wave. For the sums over the Fermi surface, the phonons and their coupling were interpolated onto a much denser mesh."], "caution": "Some of these results are doubtful; see the notes after them.", "structure": {"cell": {"a": 10.367, "c": 11.922}, "sites": [["Mo", "18f", 0.0132, 0.155, 0.4049], ["Te", "6c", 0, 0, 0.2149], ["Te", "18f", 0.0091, 0.371, 0.2536]], "relaxed_in": "r²SCAN", "starting_structure": "a measured one from the Crystallography Open Database"}, "values": {"electron_phonon_coupling_lambda": null, "superconducting_temperature_K": null}, "ground_state": {"method": "r²SCAN", "program": "dft", "energy_above_hull_meV_per_atom": 0, "magnetic_order": "none"}, "notes_on_the_results": {"notes": ["No value is given. It is a semimetal or a poor metal, with a plasma energy of 0.9 eV in r²SCAN, whose few carriers depend too much on the functional and the mesh.", "The run's numbers follow all the same. They may be far off.", "Coupling: λ = 0.31, with 0.22 states per eV per atom at r²SCAN's Fermi level. The density of states is averaged over much less than 0.1 eV, and a mean over that range differs from it. The phonons that couple have a logarithmic mean of 12.4 meV and a root mean square of 16.7 meV, so λ⟨ω²⟩ = 85 meV². That product goes inversely as the mass of the atoms that move, so it weighs light atoms most, and compares the strength of scattering only between crystals of like masses. The highest phonon is 32.5 meV.", "Phonons under 12.0 meV give half of λ. By wavevector, the 33% of the zone that couples most strongly gives half. The three lowest of the 42 branches give 12%. By the atoms that move, Mo gives 0.11 and Te gives 0.20.", "Transition: the isotropic Eliashberg equations give none down to 0.1 K with an assumed repulsion of μ* = 0.13, or even 0.10.", "The coupling makes the electrons 1 + λ = 1.31 times as heavy, and with that their heat capacity over the temperature is γ = 4.80 mJ/(mol K²) per formula unit. The bands alone give a plasma energy of E = 0.9 eV and a Fermi speed of v = 0.18 × 10⁶ m/s, in the mean over directions. With no isotropic transition, no gap, penetration depth or coherence length is given.", "With an eighth of the points on the mesh for the Fermi surface, λ comes out within 1%. The density of states on the mesh for the Fermi surface is 8% above the converged one, so λ is probably about as much too high. The figure that is given for the states at the Fermi level is the converged one, and not the mesh's. The phonons' own mesh wasn't refined. At q = (0, 1, 0.5) and q = (0.5, 0, 0.5) in the reciprocal axes of the cell that is given, where a distortion would double the primitive cell, the phonons are merely interpolated, so an instability there could be missed.", "The remaining notes are on the crystal's structure and ground state.", "Its volume ends 6% larger than in the measured structure from which it began, which is beyond the usual error."], "on_the_method": {"known_error": "In our tests on 39 superconductors it gave 0.3 to 5.5 times the measured transition temperature, and typically 1.3 times, on 20 its λ was typically 1.5 times the value inferred from experiment, and a few metals that hardly superconduct, or don't, got transitions of up to 12 K. Those runs had passed the checks that this one failed."}}, "run_times": {"this_property": ["r²SCAN single point, 2 runs (14 atoms): 7 s (32 k-points) and 60 s (250 k-points) on 4 vCPUs (AMD EPYC).", "r²SCAN relaxation (14 atoms, 112 k-points, 2 steps): 29 s on 4 vCPUs (Intel Xeon Platinum 8375C).", "r²SCAN DFPT electron–phonon coupling with its ground state, Boltzmann resistivity and Eliashberg equations (14 atoms, 108 k-points, 4-point q-mesh, 2,048-point fine k- and q-mesh): 54 min on 60 vCPUs (Intel Xeon).", "Together these used 54 vCPU-hours."]}}